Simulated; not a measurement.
{"formula": "Ag2SnTe2", "space_group": "Pm", "property": "band gap under pressure", "method": {"name": "r²SCAN+rVV10, from cells of slightly less and more volume with the shape and atoms relaxed, at 0 K", "program": "dft", "known_error": "In our tests of r²SCAN on nine mostly stiff crystals without moments, the gap's dE/d ln V was on average 1.0 eV from the measured one and its dE/dP 7 meV per GPa, though a soft crystal's error per GPa can be many times that."}, "notes": ["The remaining notes are on the crystal's structure and ground state.", "The ground state's two gaps alone don't show whether spin–orbit coupling has inverted the bands.", "r²SCAN+rVV10 puts Cu's and Ag's filled d levels too high, so such a compound's gap is typically 0.6 to 1.1 eV too narrow, and can close.", "With spin–orbit coupling a gap in r²SCAN+rVV10 is usually too narrow, unless the bands are inverted, so it needn't be nearer the real one than the gap without."], "caution": "Some of these results are doubtful; see the notes after them.", "values": {"gap_slope_with_pressure_meV_per_GPa": -55.8, "gap_slope_with_log_volume_eV": 1.68, "least_direct_gap_slope_with_log_volume_eV": 1.38, "hydrostatic_bulk_modulus_GPa": 30.1}, "structure": {"cell": {"a": 4.322, "b": 4.471, "c": 7.484, "beta": 106.1}, "sites": [["Ag", "1a", 0, 0, 0], ["Ag", "1b", 0.4829, 0.5, 0.9657], ["Sn", "1a", 0.7437, 0, 0.4204], ["Te", "1a", 0.3459, 0, 0.7318], ["Te", "1b", 0.081, 0.5, 0.2558]], "relaxed_in": "r²SCAN+rVV10", "starting_structure": "a calculated one from the Alexandria database"}, "ground_state": {"method": "r²SCAN+rVV10", "program": "dft", "energy_above_hull_meV_per_atom": 91, "band_gap_eV": 0.43, "band_gap_with_spin_orbit_eV": 0.23, "magnetic_order": "none"}, "notes_on_the_results": {"notes": ["With 2% less and more volume (steps of 0.02 in ln V), and the shape and atoms relaxed, the pressure changes by +0.65 and −0.55 GPa, which is a bulk modulus of 30.1 GPa. Each 1% of volume changes a by 0.57%, b by 0.17% and c by 0.24%, and the angles too.", "The r²SCAN+rVV10 gap changes by −34 meV when squeezed and by +33 meV when stretched, so dE/d ln V is 1.68 eV and dE/dP is −55.8 meV per GPa.", "The least direct gap changes by −30 meV when squeezed and by +25 meV when stretched, so its dE/d ln V is 1.38 eV and its dE/dP is −45.8 meV per GPa.", "Spin–orbit coupling may invert the bands, and these values, which leave it out, could then be far off."]}, "run_times": {"this_property": ["r²SCAN+rVV10 relaxation in a fixed cell, 9 runs (5 atoms, 270 k-points): from 11 s to 40 s (both of those: 5 steps) on 16 vCPUs, summing to 2.9 min.", "r²SCAN+rVV10 single point with band energies, 3 runs (5 atoms): from 13 s to 20 s (both of those: 168 k-points, bands at 78 k-points) on 4 vCPUs, summing to 47 s.", "Together these used 50 vCPU-minutes."]}}